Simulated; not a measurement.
{"series": "Loss of PEt3 from Cu(PEt3)Z as a neutral molecule, in the gas", "what_changes": "the ligand Z, which stays", "about": "These values are gathered from the members' own records, and the series may have further members that aren't given here. A pair of members is compared in the methods that have both. The methods disagree on it if two put it in opposite orders, each by more than any stated margin, and it's otherwise too close to tell if one is within that margin. Signs are counted likewise. A percentage is null where the mean size is within the margin. Agreement between methods doesn't show that they're right.", "quantities": [{"quantity": "the reaction's enthalpy at 298 K, in kJ/mol", "methods_and_checks": ["Single points, in Gaussian bases, on PBE0-D3(BJ) structures, with shared vibrational and spin–orbit terms. CCSD(T) is in a triple-zeta basis, with MP2's correction to quadruple zeta. A member may never have been made. The check that follows covers only the members that are marked as within it. On 25 measured binding enthalpies of neutral ligands (mostly CO on transition metals, and amines and ethers on group 13), ωB97M-V is off by a mean of 13 kJ/mol (12%), and misses the marks that were set beforehand."], "members": [{"member": "CuCp(PEt3) (Z = Cp)", "note": "It's within the check. ωB97M-V's reaction energy is 28 kJ/mol below CCSD(T)'s 253 (both electronic), so the main value is unsure.", "ωB97M-V": 216.7, "PBE0-D3(BJ)": 233.5, "r²SCAN-D4": 265.6, "ωB97M(2)": 254.0, "CCSD(T)": 244.9}, {"member": "CuCl(PEt3) (Z = Cl)", "note": "It's within the check. ωB97M-V's reaction energy is 29 kJ/mol below CCSD(T)'s 252 (both electronic), so the main value is unsure.", "ωB97M-V": 216.9, "PBE0-D3(BJ)": 232.7, "r²SCAN-D4": 258.8, "ωB97M(2)": 250.7, "CCSD(T)": 245.8}, {"member": "Cu(acac)(PEt3) (Z = acac, acetylacetonato)", "note": "It's within the check.", "ωB97M-V": 176.3, "PBE0-D3(BJ)": 189.1, "r²SCAN-D4": 210.4, "ωB97M(2)": 198.5, "CCSD(T)": 187.2}, {"member": "Cu(hfac)(PEt3) (Z = hfac, hexafluoroacetylacetonato)", "note": "It's within the check.", "ωB97M-V": 196.9, "PBE0-D3(BJ)": 210.0, "r²SCAN-D4": 231.4, "ωB97M(2)": 219.6}, {"member": "Cu(nacnac)(PEt3) (Z = nacnac, N,N'-dimethyl-2,4-pentanediiminato)", "note": "It's within the check.", "ωB97M-V": 144.6, "PBE0-D3(BJ)": 154.0, "r²SCAN-D4": 169.1, "ωB97M(2)": 162.3}], "agreement": {"margin": 4.0, "all methods": {"on_each_member's_sign": {"agree": 5, "disagree": 0}, "on_each_pair's_order": {"agree": 9, "disagree": 0, "too_close_to_tell": 1}}, "PBE0-D3(BJ) against ωB97M-V": {"on_each_member's_sign": {"agree": 5, "disagree": 0}, "on_each_pair's_order": {"agree": 9, "disagree": 0, "too_close_to_tell": 1}, "mean_difference": 13.6, "mean_absolute_difference_as_percent_of_the_mean_size": 7.1, "mean_absolute_difference_in_changes_between_members_as_percent_of_their_mean_size": 9.6}, "r²SCAN-D4 against ωB97M-V": {"on_each_member's_sign": {"agree": 5, "disagree": 0}, "on_each_pair's_order": {"agree": 9, "disagree": 0, "too_close_to_tell": 1}, "mean_difference": 36.8, "mean_absolute_difference_as_percent_of_the_mean_size": 19.3, "mean_absolute_difference_in_changes_between_members_as_percent_of_their_mean_size": 30.6}, "ωB97M(2) against ωB97M-V": {"on_each_member's_sign": {"agree": 5, "disagree": 0}, "on_each_pair's_order": {"agree": 9, "disagree": 0, "too_close_to_tell": 1}, "mean_difference": 26.7, "mean_absolute_difference_as_percent_of_the_mean_size": 14.1, "mean_absolute_difference_in_changes_between_members_as_percent_of_their_mean_size": 27.5}, "CCSD(T) against ωB97M-V": {"on_each_member's_sign": {"agree": 3, "disagree": 0}, "on_each_pair's_order": {"agree": 2, "disagree": 0, "too_close_to_tell": 1}, "mean_difference": 22.7, "mean_absolute_difference_as_percent_of_the_mean_size": 11.1, "mean_absolute_difference_in_changes_between_members_as_percent_of_their_mean_size": 44.3}}}, {"quantity": "the length of the bond that breaks, in Å", "methods_and_checks": ["Relaxed in PBE0-D3(BJ), in the DFT code. On 33 measured gas-phase bond lengths, PBE0-D3(BJ) is off by a mean of 0.009 Å (0.5%), and passes the marks that were set beforehand."], "members": [{"member": "CuCp(PEt3) (Z = Cp)", "PBE0-D3(BJ)": 2.114}, {"member": "CuCl(PEt3) (Z = Cl)", "PBE0-D3(BJ)": 2.146}, {"member": "Cu(acac)(PEt3) (Z = acac, acetylacetonato)", "PBE0-D3(BJ)": 2.126}, {"member": "Cu(hfac)(PEt3) (Z = hfac, hexafluoroacetylacetonato)", "PBE0-D3(BJ)": 2.136}, {"member": "Cu(nacnac)(PEt3) (Z = nacnac, N,N'-dimethyl-2,4-pentanediiminato)", "PBE0-D3(BJ)": 2.14}]}]}